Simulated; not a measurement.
{"formula": "CaIr2Ga2", "space_group": "I4/mmm", "property": "orbital make-up of the electronic states", "method": {"name": "r²SCAN, with Löwdin's projections of the states", "program": "our DFT code", "known_error": "In our tests on 61 crystals, our DFT code and VASP agreed within 0.05 eV on a centre and 1 point on a share nine times in ten, but another choice of orbitals often changes a share by 10 to 60% of itself, and typically moves a centre by 0.1 eV, or by 0.3 for an early metal's d and 0.7 for a metal's p."}, "notes": ["Our DFT code projects the states on free atoms' orbitals, made orthogonal by Löwdin's method, and our own script averages over energy, so counts and shares are approximate.", "A shell's centre is the mean energy of the middle 80% of its filled states, over all its element's atoms, and its marks are the means around their 10% and 90% points. Its count includes its share of the bonds, so a formally empty shell has one too.", "Energies are from the Fermi level, and states are counted down to −12 eV, or −17 for Ga 4s and Ga 4p. A shell may have gaps between its marks, so its centre is a mean and needn't be a level. Weight in a distant band can pull a mark far out, and the centre too.", "Densities of states are of both spins, and are converged to about 5%, except beside narrow peaks and in dips. Those at the Fermi level are averaged over about 0.1 eV, so beside a steep edge they take in its tail.", "The rest of the states lies in shells that aren't named, such as most elements' outer s, or in no orbital, as between the atoms. Most metals' empty p shells aren't projected on, so their neighbours' counts and shares take in part of that weight.", "The empty d shell of Ca is projected on for the shares, and not for the counts.", "The d shell of Ca is wide enough to take in part of the neighbours' states, so its weight at the Fermi level can be too high.", "These states are calculated without spin–orbit coupling, which would split Ir 5d."], "values": {"filled_shells": {"Ir 5d": {"electrons_per_atom": 8.2, "centre_eV": -2.92, "lower_mark_eV": -4.8, "upper_mark_eV": -1.2}, "Ga 4s": {"electrons_per_atom": 1.2, "centre_eV": -7.07, "lower_mark_eV": -9.6, "upper_mark_eV": -2.9}, "Ga 4p": {"electrons_per_atom": 2.2, "centre_eV": -3.89, "lower_mark_eV": -7.8, "upper_mark_eV": -1.0}}, "states_at_the_fermi_level_per_eV_per_atom": 0.32, "mean_states_per_eV_per_atom_in_ranges_from_the_fermi_level": {"−1.5 to 0 eV": 0.47, "−0.3 to 0 eV": 0.34, "0 to 0.3 eV": 0.51, "0 to 1.5 eV": 0.49}, "shares_at_the_fermi_level_percent": {"Ir 5d": 48, "Ga 4p": 30, "Ca 3d": 6, "Ga 4s": 4, "the rest": 12}, "states_at_the_fermi_level_per_eV_per_atom_of_its_element": {"Ca 3d": 0.1, "Ir 5d": 0.38, "Ga 4s": 0.031, "Ga 4p": 0.24}}, "structure": {"cell": {"a": 4.182, "c": 10.538}, "sites": [["Ca", "2a", 0, 0, 0], ["Ir", "4e", 0, 0, 0.3836], ["Ga", "4d", 0, 0.5, 0.25]], "relaxed_in": "r²SCAN", "starting_structure": "a calculated one from the Open Quantum Materials Database"}, "ground_state": {"method": "r²SCAN", "program": "our DFT code", "energy_above_hull_meV_per_atom": 49, "magnetic_order": "none"}, "notes_on_the_results": {"notes": ["Within 1.5 eV of the Fermi level the density of states, per eV and atom and averaged over about 0.1 eV, is highest (1.48) at the lower end of that range. Within 1.5 eV of the Fermi level it is lowest (0.15) at −1.05 eV.", "The remaining notes are on the crystal's structure and ground state.", "The crystal lies 49 meV per atom above another structure of this formula, one from OQMD in space group P4/nmm."]}, "run_times": {"this_property": ["Our DFT code, r²SCAN single point with density of states, 2 runs (5 atoms, 9×9×9 k-mesh, 17×17×17 k-mesh for the density of states): 37 to 51 s each on 4 vCPUs (Intel Xeon).", "Of these, the runs added for the analysis of the shells (methods run: r²SCAN) used 3.4 vCPU-minutes.", "Of these, the runs added for the analysis of the Fermi level (methods run: r²SCAN) used 2.5 vCPU-minutes.", "A calculation may also rest on runs that weren't added for it."]}}